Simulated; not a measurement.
{"series": "HfO2 with 2 Y on cation sites and 1 anion vacancy, in a cell of 32 formula units, as a (111) film", "what_changes": "the strain", "about": "These values are gathered from the members' own records, and the series may have further members that aren't given here. A pair of members is compared in the methods that have both. The methods disagree on it if two put it in opposite orders, each by more than any stated margin, and it's otherwise too close to tell if one is within that margin. Signs are counted likewise. A percentage is null where the mean size is within the margin. Agreement between methods doesn't show that they're right.", "quantities": [{"quantity": "the monoclinic (P2₁/c) phase's energy over that of the polar phase in the film's named orientation, in meV per formula unit"}, {"quantity": "the tetragonal (P4₂/nmc) phase's energy over that of the polar phase in the film's named orientation, in meV per formula unit"}, {"quantity": "the best-oriented polar phase's energy over that of the polar phase in the film's named orientation, in meV per formula unit"}, {"quantity": "the polar phase's gap, in eV", "methods_and_checks": ["DFT, from structures that the learned potential PET-MAD proposed. Each semilocal functional has its own relaxations, and any other method is a single point on those of r²SCAN+rVV10. A film is a bulk cell, strained from its own composition's stress-free polar phase. The gap counts a defect's level. The nearest checks against measurements follow. The HSE06 gap, against a film of Hf0.5Zr0.5O2: 6% too high on 1 value (mark 10%). This met our marks."], "agreement": {"margin": 0.03, "all methods": {"on_each_pair's_order": {"agree": 16, "disagree": 0, "too_close_to_tell": 5}}, "r²SCAN against r²SCAN+rVV10": {"on_each_pair's_order": {"agree": 16, "disagree": 0, "too_close_to_tell": 5}, "mean_difference": 0.0929, "mean_absolute_difference_as_percent_of_the_mean_size": 2.4}, "PBEsol against r²SCAN+rVV10": {"on_each_pair's_order": {"agree": 18, "disagree": 0, "too_close_to_tell": 3}, "mean_difference": -0.401, "mean_absolute_difference_as_percent_of_the_mean_size": 10.5}, "LDA against r²SCAN+rVV10": {"on_each_pair's_order": {"agree": 18, "disagree": 0, "too_close_to_tell": 3}, "mean_difference": -0.45, "mean_absolute_difference_as_percent_of_the_mean_size": 11.7}, "HSE06 against r²SCAN+rVV10": {"on_each_pair's_order": {"agree": 18, "disagree": 0, "too_close_to_tell": 3}, "mean_difference": 1.12, "mean_absolute_difference_as_percent_of_the_mean_size": 29.1}}}, {"quantity": "the barrier to uniform reversal by the tetragonal structure, in meV per formula unit"}, {"quantity": "the barrier to uniform reversal across the cation planes, in meV per formula unit"}, {"quantity": "the barrier on the lowest free path found, in meV per formula unit"}, {"quantity": "the polarisation that reverses by the tetragonal structure, in μC/cm²", "methods_and_checks": ["DFT, from structures that the learned potential PET-MAD proposed. Each semilocal functional has its own relaxations, and any other method is a single point on those of r²SCAN+rVV10. A film is a bulk cell, strained from its own composition's stress-free polar phase. The nearest checks against measurements follow, for r²SCAN+rVV10. The polarisation by the tetragonal route, against spontaneous ones inferred from Y-doped HfO2 films: 12% off on 3 values (mark 20%). This met our marks. That polarisation, against √3 times the remanent one of (111) HfO2 films with Ce, Y or Zr: 2.1 times as large on 5 values (mark 20%); the changes are 46% off; 2 of 2 go the right way. This missed our marks. A remanent value counts only the part of a film that is polar and switches."], "agreement": {"margin": 0.3, "all methods": {"on_each_pair's_order": {"agree": 20, "disagree": 0, "too_close_to_tell": 1}}, "r²SCAN against r²SCAN+rVV10": {"on_each_pair's_order": {"agree": 21, "disagree": 0}, "mean_difference": -2.0, "mean_absolute_difference_as_percent_of_the_mean_size": 4.2}, "PBEsol against r²SCAN+rVV10": {"on_each_pair's_order": {"agree": 20, "disagree": 0, "too_close_to_tell": 1}, "mean_difference": 0.471, "mean_absolute_difference_as_percent_of_the_mean_size": 1.0}, "LDA against r²SCAN+rVV10": {"on_each_pair's_order": {"agree": 20, "disagree": 0, "too_close_to_tell": 1}, "mean_difference": 2.84, "mean_absolute_difference_as_percent_of_the_mean_size": 6.0}}}, {"quantity": "the polarisation that reverses across the cation planes, in μC/cm²", "methods_and_checks": ["DFT, from structures that the learned potential PET-MAD proposed. Each semilocal functional has its own relaxations, and any other method is a single point on those of r²SCAN+rVV10. A film is a bulk cell, strained from its own composition's stress-free polar phase. The nearest checks against measurements follow, for r²SCAN+rVV10. The polarisation by the tetragonal route, against spontaneous ones inferred from Y-doped HfO2 films: 12% off on 3 values (mark 20%). This met our marks. That polarisation, against √3 times the remanent one of (111) HfO2 films with Ce, Y or Zr: 2.1 times as large on 5 values (mark 20%); the changes are 46% off; 2 of 2 go the right way. This missed our marks. A remanent value counts only the part of a film that is polar and switches."], "agreement": {"margin": 0.3, "all methods": {"on_each_pair's_order": {"agree": 18, "disagree": 0, "too_close_to_tell": 3}}, "r²SCAN against r²SCAN+rVV10": {"on_each_pair's_order": {"agree": 18, "disagree": 0, "too_close_to_tell": 3}, "mean_difference": 1.43, "mean_absolute_difference_as_percent_of_the_mean_size": 2.1}, "PBEsol against r²SCAN+rVV10": {"on_each_pair's_order": {"agree": 18, "disagree": 0, "too_close_to_tell": 3}, "mean_difference": -0.157, "mean_absolute_difference_as_percent_of_the_mean_size": 0.4}, "LDA against r²SCAN+rVV10": {"on_each_pair's_order": {"agree": 18, "disagree": 0, "too_close_to_tell": 3}, "mean_difference": -0.486, "mean_absolute_difference_as_percent_of_the_mean_size": 0.8}}}]}